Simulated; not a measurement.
{"material": "R-3m PtTe(0001) on Pnma Ir₂Si(001)", "family": "joints between two conductors", "design": {"substrate": "Ir2Si", "film": "PtTe", "fit": 1}, "method": "One abrupt interface between two stoichiometric slabs in vacuum, at 0 K, with the film strained to the substrate. Indices are on the axes of each space group's standard setting. Each crystal was relaxed beforehand in r²SCAN+rVV10 in VASP. The learned potential PET-MAD ranked its faces and endings, and with D3 chose the arrangement, and but for magnetic metals and some other magnets set the film's thinning and inner displacements and each slab's far face, which DFT holds as they are. r²SCAN+rVV10 in our DFT code (PAW, 480 eV, dipole correction) relaxed up to 6 Å on each side of the interface, and the same atoms of each slab alone, for up to three pairs of endings. The values are those of the pair with the highest work of separation less the cost of its two cuts, which is the potential's less what the bare slabs gain in DFT.", "check_against_measurements": {"summary": "The works were compared with published values for 30 pairs. The 6 pairs of solid elements, whose values rest on estimated surface energies, were 0.27 J/m² off (root mean square), but the 24 of a metal on a carbide, nitride or boride, mostly measured as liquid drops and then raised by 28% (the median by which the solid metals' calculated surface energies exceed their liquids' measured surface tensions), were 1.3 J/m² too high on average, and their differences hardly beat predicting none (1.15 against 1.26 J/m²). The work functions of 41 faces, nearly all of elements, were 0.31 eV off, and 0.11 eV too low on average. Works between other compounds, and the distance, are unchecked. About a fifth of the library was added after this comparison: most of its magnets, ordered alloys and semimetals, every crystal of over 24 atoms, and those with Pr, Nd or a noble gas.", "properties": {"work of separation": {"bar": "missed, with an error in a change of 1.18 J/m², against a bar of 0.45 and 1.44 for predicting no change", "least_change_taken_as_resolved": "1.45 J/m²"}, "contact potential": {"bar": "missed, with an error in a change of 0.41 eV, against a bar of 0.30 and 0.82 for predicting no change", "least_change_taken_as_resolved": "0.45 eV"}}}, "warnings": ["Nothing tests how far the two crystals would react in time, or whether this interface could be grown. Other faces, endings or oxygen contents can give very different values."], "substrate": {"formula": "Ir2Si", "space_group": "Pnma", "lattice_lengths_A": [5.265, 3.976, 7.646], "face": "(001)", "cells_in_the_ending": 1, "outer_planes_before_relaxing": "IrSi, Ir at 1.0 Å, Ir at 1.7 Å, IrSi at 2.6 Å", "on_the_relaxed_bare_face": "each element's outermost atom lies at a depth of 0.0 Å for Ir and 0.1 Å for Si", "bare_work_function_eV": 5.11}, "film": {"formula": "PtTe", "space_group": "R-3m", "lattice_lengths_A": [3.96, 3.96, 20.328], "face": "(0001)", "cells_in_the_ending": 1, "outer_planes_before_relaxing": "Te, Pt at 1.2 Å, Pt at 2.7 Å", "on_the_relaxed_bare_face": "each element's outermost atom lies at a depth of 0.0 Å for Te and 1.2 Å for Pt", "note": "The lattice lengths are the unstrained crystal's, and the bare levels the strained film's.", "bare_work_function_eV": 4.81}, "fit": "6 cells of PtTe(0001) on 4 of Ir₂Si(001), with [1-210] along [010], in 83.7 Å² and 144 atoms; the film is strained by +2.3% and +0.4% in the plane and −1.5% along its normal", "values": {"work_of_separation_J_per_m2": 1.51, "shortest_distance_across_A": 2.52, "contact_potential_eV": -0.3}, "standard_errors": {}, "definitions": {"work_of_separation_J_per_m2": "The energy to part the interface into two relaxed slabs, with the film still strained.", "shortest_distance_across_A": "The shortest distance between an atom of the substrate and one of the film.", "contact_potential_eV": "The film's work function less the substrate's, on the bare faces that join."}, "search": ["the learned potential PET-MAD, with D3's dispersion, relaxed 32 placings, and has a work of separation of 1.65 J/m² for this one", "Ir₂Si ends, before relaxing and in one cell of its face, in IrSi, Ir at 1.0 Å, Ir at 1.7 Å, IrSi at 2.6 Å", "PtTe ends, before relaxing and in one cell of its face, in Te, Pt at 1.2 Å, Pt at 2.7 Å"], "other_endings": [], "bonding": "shortest distance across 2.52 Å (Te–Ir, the film's atom first); contacts within 1.17 times their covalent radii and 0.7 Å of both atoms' shortest: Te–Ir 9.6 per nm² at 2.52–2.85 Å, Te–Si 1.2 per nm² at 2.65 Å", "structure": {"cell_A": [[3.976, 0.0, 0.0], [0.0, 21.059, 0.0], [0.0, 0.0, 40.32]], "symbols": "Ir Si Ir Ir Si Ir Ir Si Ir Ir Si Ir Ir Si Ir Ir Si Ir Ir Si Ir Ir Si Ir Ir Si Ir Ir Si Ir Ir Si Ir Ir Si Ir Ir Si Ir Ir Si Ir Ir Si Ir Ir Si Ir Ir Si Ir Ir Si Ir Ir Si Ir Ir Si Ir Ir Si Ir Ir Si Ir Ir Si Ir Ir Si Ir Ir Si Ir Ir Si Ir Ir Si Ir Ir Si Ir Ir Si Ir Ir Si Ir Ir Si Ir Ir Si Ir Te Pt Pt Te Te Pt Pt Te Te Pt Pt Te Te Pt Pt Te Te Pt Pt Te Te Pt Pt Te Te Pt Pt Te Te Pt Pt Te Te Pt Pt Te Te Pt Pt Te Te Pt Pt Te Te Pt Pt Te", "substrate_atoms": 96, "positions_from_the_learned_potential_A": [[1.0, 1.65, 6.88], [1.0, 4.06, 7.03], [2.99, 0.07, 7.64], [2.98, 2.78, 8.37], [0.99, 1.56, 9.22], [1.0, 4.4, 9.45], [2.98, 0.85, 10.49], [2.98, 3.7, 10.72], [1.0, 2.5, 11.51], [0.99, 5.14, 12.23], [2.98, 1.08, 12.99], [2.98, 3.48, 13.2], [0.99, 1.79, 14.32], [0.99, 4.18, 14.53], [2.98, 0.12, 15.29], [2.98, 2.75, 16.03], [0.99, 1.54, 16.85], [0.99, 4.45, 17.0], [2.98, 0.8, 18.14], [2.98, 3.73, 18.22], [0.99, 2.5, 19.15], [0.99, 5.2, 19.74], [2.98, 1.37, 20.45], [2.98, 3.71, 20.63], [1.0, 6.91, 6.88], [1.0, 9.32, 7.03], [2.99, 5.34, 7.64], [2.98, 8.05, 8.37], [0.99, 6.83, 9.22], [1.0, 9.66, 9.45], [2.98, 6.11, 10.49], [2.98, 8.96, 10.72], [1.0, 7.76, 11.51], [0.99, 10.4, 12.23], [2.98, 6.35, 12.99], [2.98, 8.74, 13.2], [0.99, 7.05, 14.32], [0.99, 9.45, 14.53], [2.98, 5.39, 15.29], [2.98, 8.06, 16.01], [0.99, 6.9, 16.81], [0.99, 9.68, 17.03], [2.98, 6.2, 18.03], [2.98, 9.01, 18.49], [0.99, 7.79, 19.18], [0.99, 10.41, 19.96], [2.98, 6.33, 20.44], [2.98, 8.59, 21.0], [1.0, 12.18, 6.88], [1.0, 14.59, 7.03], [2.99, 10.6, 7.64], [2.98, 13.31, 8.37], [0.99, 12.09, 9.22], [1.0, 14.92, 9.45], [2.98, 11.38, 10.49], [2.98, 14.23, 10.72], [1.0, 13.03, 11.51], [0.99, 15.67, 12.23], [2.98, 11.61, 12.99], [2.98, 14.01, 13.2], [0.99, 12.32, 14.32], [0.99, 14.71, 14.53], [2.98, 10.65, 15.29], [2.98, 13.27, 16.05], [0.99, 12.1, 16.87], [0.99, 14.93, 17.03], [2.98, 11.39, 18.14], [2.98, 14.22, 18.35], [1.0, 13.03, 19.26], [1.0, 15.77, 19.92], [2.97, 11.73, 20.52], [2.99, 14.15, 20.8], [1.0, 17.44, 6.88], [1.0, 19.85, 7.03], [2.99, 15.87, 7.64], [2.98, 18.58, 8.37], [0.99, 17.36, 9.22], [1.0, 20.19, 9.45], [2.98, 16.64, 10.49], [2.98, 19.49, 10.72], [1.0, 18.29, 11.51], [0.99, 20.93, 12.23], [2.98, 16.88, 12.99], [2.98, 19.27, 13.2], [0.99, 17.58, 14.32], [0.99, 19.98, 14.53], [2.98, 15.92, 15.29], [2.98, 18.55, 16.01], [0.99, 17.36, 16.81], [0.99, 20.21, 17.01], [2.98, 16.65, 18.06], [2.98, 19.48, 18.28], [0.99, 18.33, 19.15], [1.0, 0.02, 20.24], [2.98, 16.98, 20.41], [2.98, 19.31, 20.72], [2.98, 16.04, 33.44], [0.99, 14.85, 32.25], [2.98, 13.67, 30.78], [0.99, 12.48, 29.56], [0.98, 14.77, 26.88], [2.97, 13.64, 25.63], [2.97, 15.89, 24.14], [1.0, 14.6, 22.63], [0.99, 19.55, 33.44], [2.98, 18.36, 32.25], [0.99, 17.18, 30.78], [2.98, 15.99, 29.56], [2.97, 18.26, 26.85], [0.98, 17.04, 25.62], [0.98, 19.41, 24.3], [2.97, 18.29, 23.1], [2.98, 2.01, 33.44], [0.99, 0.81, 32.25], [2.98, 20.69, 30.78], [0.99, 19.5, 29.56], [0.98, 0.82, 26.84], [2.97, 20.63, 25.69], [2.97, 1.86, 24.16], [0.99, 0.58, 22.94], [0.99, 5.52, 33.44], [2.98, 4.32, 32.25], [0.99, 3.14, 30.78], [2.98, 1.95, 29.56], [2.97, 4.32, 26.83], [0.98, 3.13, 25.59], [0.98, 5.51, 24.16], [2.97, 4.23, 23.11], [2.98, 9.03, 33.44], [0.99, 7.83, 32.25], [2.98, 6.65, 30.78], [0.99, 5.46, 29.56], [0.98, 7.8, 26.84], [2.97, 6.66, 25.61], [2.98, 8.98, 24.18], [0.99, 7.86, 22.77], [0.99, 12.54, 33.44], [2.98, 11.34, 32.25], [0.99, 10.16, 30.78], [2.98, 8.97, 29.56], [2.97, 11.31, 26.89], [0.98, 10.11, 25.66], [0.98, 12.46, 24.25], [2.97, 11.3, 23.11]], "relaxed_positions_A": [[1.0, 1.65, 6.88], [1.0, 4.06, 7.03], [2.99, 0.07, 7.64], [2.98, 2.78, 8.37], [0.99, 1.56, 9.22], [1.0, 4.4, 9.45], [2.98, 0.85, 10.49], [2.98, 3.7, 10.72], [1.0, 2.5, 11.51], [0.99, 5.14, 12.23], [2.98, 1.08, 12.99], [2.98, 3.48, 13.2], [0.99, 1.79, 14.32], [0.99, 4.18, 14.53], [2.98, 0.12, 15.29], [2.98, 2.76, 16.03], [0.99, 1.53, 16.84], [0.99, 4.43, 16.99], [2.98, 0.81, 18.15], [2.98, 3.76, 18.25], [0.99, 2.54, 19.12], [0.99, 5.24, 19.77], [2.98, 1.39, 20.44], [2.98, 3.7, 20.66], [1.0, 6.91, 6.88], [1.0, 9.32, 7.03], [2.99, 5.34, 7.64], [2.98, 8.05, 8.37], [0.99, 6.83, 9.22], [1.0, 9.66, 9.45], [2.98, 6.11, 10.49], [2.98, 8.96, 10.72], [1.0, 7.76, 11.51], [0.99, 10.4, 12.23], [2.98, 6.35, 12.99], [2.98, 8.74, 13.2], [0.99, 7.05, 14.32], [0.99, 9.45, 14.53], [2.98, 5.39, 15.29], [2.98, 8.06, 16.02], [0.99, 6.88, 16.79], [0.99, 9.68, 17.01], [2.98, 6.19, 18.04], [2.98, 9.0, 18.47], [0.99, 7.81, 19.17], [0.99, 10.42, 19.98], [2.98, 6.35, 20.45], [2.98, 8.6, 20.98], [1.0, 12.18, 6.88], [1.0, 14.59, 7.03], [2.99, 10.6, 7.64], [2.98, 13.31, 8.37], [0.99, 12.09, 9.22], [1.0, 14.92, 9.45], [2.98, 11.38, 10.49], [2.98, 14.23, 10.72], [1.0, 13.03, 11.51], [0.99, 15.67, 12.23], [2.98, 11.61, 12.99], [2.98, 14.01, 13.2], [0.99, 12.32, 14.32], [0.99, 14.71, 14.53], [2.98, 10.65, 15.29], [2.98, 13.28, 16.04], [0.99, 12.1, 16.86], [0.99, 14.91, 17.03], [2.98, 11.36, 18.12], [2.98, 14.19, 18.36], [0.99, 13.03, 19.24], [0.99, 15.77, 19.98], [2.98, 11.68, 20.55], [2.98, 14.07, 20.79], [1.0, 17.44, 6.88], [1.0, 19.85, 7.03], [2.99, 15.87, 7.64], [2.98, 18.58, 8.37], [0.99, 17.36, 9.22], [1.0, 20.19, 9.45], [2.98, 16.64, 10.49], [2.98, 19.49, 10.72], [1.0, 18.29, 11.51], [0.99, 20.93, 12.23], [2.98, 16.88, 12.99], [2.98, 19.27, 13.2], [0.99, 17.58, 14.32], [0.99, 19.98, 14.53], [2.98, 15.92, 15.29], [2.98, 18.56, 16.04], [0.99, 17.33, 16.81], [0.99, 20.21, 17.01], [2.98, 16.6, 18.08], [2.98, 19.51, 18.33], [0.99, 18.32, 19.12], [0.99, 0.06, 20.32], [2.98, 16.99, 20.41], [2.98, 19.27, 20.75], [2.98, 16.05, 33.52], [0.99, 14.86, 32.33], [2.97, 13.68, 30.86], [0.99, 12.48, 29.64], [0.99, 14.78, 26.9], [2.98, 13.66, 25.7], [2.97, 15.9, 24.17], [0.99, 14.65, 22.6], [0.99, 19.56, 33.52], [2.98, 18.37, 32.33], [0.99, 17.19, 30.86], [2.97, 15.99, 29.64], [2.97, 18.26, 26.9], [0.99, 17.06, 25.68], [0.98, 19.41, 24.38], [2.97, 18.3, 23.16], [2.98, 2.01, 33.52], [0.99, 0.82, 32.33], [2.97, 20.7, 30.86], [0.99, 19.5, 29.64], [0.98, 0.84, 26.85], [2.97, 20.64, 25.76], [2.97, 1.81, 24.15], [0.99, 0.53, 22.94], [0.99, 5.52, 33.52], [2.98, 4.33, 32.33], [0.99, 3.15, 30.86], [2.97, 1.96, 29.64], [2.97, 4.31, 26.82], [0.98, 3.12, 25.58], [0.98, 5.52, 24.14], [2.97, 4.18, 23.13], [2.98, 9.03, 33.52], [0.99, 7.84, 32.33], [2.97, 6.66, 30.86], [0.99, 5.46, 29.64], [0.99, 7.8, 26.83], [2.97, 6.66, 25.62], [2.98, 9.01, 24.2], [0.99, 7.89, 22.79], [0.99, 12.54, 33.52], [2.98, 11.35, 32.33], [0.99, 10.17, 30.86], [2.97, 8.97, 29.64], [2.98, 11.32, 26.94], [0.99, 10.14, 25.71], [0.99, 12.52, 24.3], [2.98, 11.37, 23.18]], "largest_force_eV_per_A": 0.04}, "run_times": ["structure search with the learned potential PET-MAD and D3 (144 atoms): 213 s on 16 vCPUs (AMD EPYC).", "r²SCAN+rVV10 relaxation of a slab in our DFT code, 3 runs (48 to 144 atoms): 115 to 884 s each on 16 vCPUs (Intel Xeon).", "r²SCAN+rVV10 single point of a slab in our DFT code, 3 runs (48 to 144 atoms): 59 to 823 s each on 16 vCPUs (Intel Xeon)."]}